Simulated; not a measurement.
{"formula": "CaNpZrO6", "space_group": "P-31c", "property": "electric field gradients and quadrupole couplings", "method": {"name": "r²SCAN+U (U = 1 eV on Np)", "program": "dft", "known_error": "In our tests on 74 crystals, none a known magnet or with a U, 83 quadrupole couplings lay typically 10% from the measured ones, but small ones can be far off, and in four salts with nearly degenerate d orbitals Fe's Mössbauer splittings were mostly 1.6 to 3 times too large."}, "notes": ["The gradients are for atoms at rest. Vzz is the tensor's principal value of largest size. A coupling is the size of eQVzz/h, for the isotope's tabulated quadrupole moment Q (Stone, IAEA, INDC(NDS)-0833, 2021).", "Spin–orbit coupling is left out, which can move the gradients at and beside Np. In our tests it moved some heavy elements' by next to nothing, and Bi's in Bi₂Se₃ by over half.", "The gradients are those of the magnetic state, whose order, uneven filling of the orbitals or slight distortion can give a site a gradient or an asymmetry that the structure's symmetry forbids. Where it makes a site's atoms differ, the largest is given. An NQR line leaves out the hyperfine field of that order, which would split it.", "The remaining notes are on the crystal's structure and ground state.", "The ground state's moments on neptunium are the spins alone, without the orbital moments that spin–orbit coupling brings. The real moments on neptunium, and their order, may be quite different, or they may vanish.", "With spin–orbit coupling a gap in r²SCAN+U is usually too narrow, so it needn't be nearer the real one than the gap without.", "r²SCAN+U can choose the wrong magnetic order, or give one to a crystal that really has none."], "caution": "The crystal's structure or ground state is in some doubt; see the notes after the results.", "structure": {"cell": {"a": 5.597, "c": 9.615}, "sites": [["Ca", "2b", 0, 0, 0], ["Np", "2c", "1/3", "2/3", 0.25], ["Zr", "2d", "2/3", "1/3", 0.25], ["O", "12i", 0.0053, 0.3639, 0.1392]], "relaxed_in": "r²SCAN+U (U = 1 eV on Np)", "starting_structure": "a calculated one from the Alexandria database"}, "values": {"sites": {"Ca": {"Vzz_1e21_V_per_m2": 0.64, "asymmetry": 0.0, "isotope": "43Ca", "quadrupole_coupling_size_MHz": 0.635, "highest_NQR_line_MHz": 0.136}, "Np": {"Vzz_1e21_V_per_m2": null}, "Zr": {"Vzz_1e21_V_per_m2": 7.76, "asymmetry": 0.0, "isotope": "91Zr", "quadrupole_coupling_size_MHz": 33.0, "highest_NQR_line_MHz": 9.91}, "O": {"Vzz_1e21_V_per_m2": 2.43, "asymmetry": 0.67, "Vzz_axis": "towards a neighbouring Np", "isotope": "17O", "quadrupole_coupling_size_MHz": 1.51, "highest_NQR_line_MHz": 0.42}}}, "ground_state": {"method": "r²SCAN+U", "program": "dft", "energy_above_hull_meV_per_atom": 88, "magnetic_order": "ferromagnetic", "kind_of_order_is_decided_in_this_method": false}, "notes_on_the_results": {"notes": ["In 10²¹ V/m², Vzz comes out as +43.6 (asymmetry 0.00) at Np. That isn't given as a value, since the f shell may be partly filled, and this calculation can't be relied on for which of its orbitals are filled.", "By Löwdin's projections, O's p orbital along the axis of Vzz holds 1.55 electrons, and the two across it 1.64 each on average. These counts move charge from anions to cations, so they compare only between sites with like neighbours, and to about 0.03 electron. In our tests an imbalance of under 0.2 electron followed the gradient poorly.", "The remaining notes are on the crystal's structure and ground state.", "The magnetic order is undecided, since the lowest states are too close to rank with confidence.", "The gap depends on the order: in r²SCAN+U and on the same k-points, another state, with opposed spins and no net moment, has a gap that is 0.11 eV wider.", "The electrons with a U may settle in several states, and this is the lowest that a search found in this cell."]}, "run_times": {"this_property": ["r²SCAN+U single point with electric field gradients (18 atoms, 196 k-points, spin-polarised): 21 s on 16 vCPUs (Intel Xeon).", "r²SCAN+U single point (18 atoms, 196 k-points, spin-polarised): 19 s on 16 vCPUs (Intel Xeon).", "Together these used 11 vCPU-minutes."]}}